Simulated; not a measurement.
{"formula": "C12H12FN5O3", "space_group": "P-1", "property": "Bader charges", "method": {"name": "r²SCAN+rVV10, with Bader's analysis of the density", "program": "our DFT code", "known_error": "In our tests on over 100 crystals, our DFT code's and VASP's mean charges of an element differed by 0.01 e in the median, and by about 0.3 e at most, in perchlorates, where our DFT code's match a calculation with all the electrons."}, "notes": ["Sites are numbered by element in the order of the structure's list, and are given only where an element's atoms differ by 0.05 e or more.", "A Bader charge is not an oxidation state: in a salt it's usually smaller, and in an alloy it also counts how the atoms share the space.", "Our own script averages the atoms' charges, and gives any maximum of the density on a bond between two like atoms of a non-metal or metalloid to those atoms.", "The remaining notes are on the crystal's structure and ground state.", "In a crystal of molecules, the gap in r²SCAN+rVV10 was typically 35 to 45% narrower than by G₀W₀ in our tests."], "structure": {"cell": {"a": 7.067, "b": 8.214, "c": 10.937, "alpha": 109.1, "beta": 90.36, "gamma": 96.13}, "sites": [["C", "2i", 0.0407, 0.3232, 0.2531], ["C", "2i", 0.0259, 0.8041, 0.8624], ["C", "2i", 0.077, 0.2438, 0.794], ["C", "2i", 0.0829, 0.5665, 0.6747], ["C", "2i", 0.2158, 0.8226, 0.9038], ["C", "2i", 0.2403, 0.0532, 0.6776], ["C", "2i", 0.2738, 0.5782, 0.7146], ["C", "2i", 0.3162, 0.9158, 0.5848], ["C", "2i", 0.3354, 0.7096, 0.8296], ["C", "2i", 0.3517, 0.1446, 0.7897], ["C", "2i", 0.3953, 0.4469, 0.6345], ["C", "2i", 0.4076, 0.0108, 0.2725], ["H", "2i", 0.0336, 0.6733, 0.1693], ["H", "2i", 0.0705, 0.111, 0.0791], ["H", "2i", 0.0339, 0.4651, 0.5853], ["H", "2i", 0.1114, 0.8469, 0.4404], ["H", "2i", 0.1883, 0.3399, 0.2865], ["H", "2i", 0.275, 0.9218, 0.9917], ["H", "2i", 0.2805, 0.3653, 0.9506], ["H", "2i", 0.3067, 0.7205, 0.4125], ["H", "2i", 0.2649, 0.043, 0.2619], ["H", "2i", 0.3359, 0.6546, 0.0872], ["H", "2i", 0.3488, 0.5261, 0.1609], ["H", "2i", 0.4362, 0.2184, 0.4473], ["O", "2i", 0.2872, 0.5375, 0.0837], ["O", "2i", 0.3295, 0.3597, 0.5218], ["O", "2i", 0.4507, 0.5729, 0.3164], ["N", "2i", 0.0681, 0.1173, 0.6817], ["N", "2i", 0.2331, 0.815, 0.4738], ["N", "2i", 0.2444, 0.2651, 0.863], ["N", "2i", 0.4704, 0.8819, 0.1821], ["N", "2i", 0.4948, 0.8896, 0.6176], ["F", "2i", 0.48, 0.2649, 0.1281]], "relaxed_in": "r²SCAN+rVV10", "starting_structure": "a measured one from the Crystallography Open Database"}, "values": {"mean_charges_e": {"C": 0.59, "H": 0.34, "O": -1.26, "N": -1.34, "F": -0.69}, "charges_of_unlike_sites_e": {"C1": -0.01, "C2": -0.03, "C3": 1.06, "C4": -0.03, "C5": 0.0, "C6": 0.52, "C7": 0.0, "C8": 1.16, "C9": 0.46, "C10": 1.04, "C11": 1.75, "C12": 1.2, "H1": 0.17, "H2": 0.04, "H3": 0.1, "H4": 0.51, "H5": 0.1, "H6": 0.08, "H7": 0.57, "H8": 0.53, "H9": 0.12, "H10": 0.61, "H11": 0.64, "H12": 0.58, "N1": -1.26, "N2": -1.35, "N3": -1.37, "N4": -1.32, "N5": -1.38}, "mean_basin_volumes_Å3": {"C": 8.8, "H": 4.0, "O": 17.2, "N": 15.1, "F": 14.8}}, "ground_state": {"method": "r²SCAN+rVV10", "program": "our DFT code", "energy_above_hull_meV_per_atom": 193, "magnetic_order": "none"}, "notes_on_the_results": {"notes": ["The remaining notes are on the crystal's structure and ground state.", "Its volume ends 8% smaller than in the measured structure from which it began. The calculation leaves out thermal and zero-point expansion."]}, "run_times": {"this_property": ["Our DFT code, r²SCAN+rVV10 single point with Bader charges (66 atoms, 72 k-points): 29 s on 16 vCPUs (AMD EPYC)."]}}